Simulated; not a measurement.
{"formula": "VCoPdPt", "space_group": "I-4m2", "property": "magnetic ground state among collinear orders", "method": {"name": "r²SCAN", "program": "dft", "known_error": "On metals of V to Ni other than oxides and halides in our tests, it told rightly whether a magnet has a net moment or is an antiferromagnet in 82 of 96, made strong magnets' net moments 14% too large on average, and gave moments to 13 of 22 that have no magnetic order. Its competing phases and elements may have used any of our builds. Put on one zero, their energies agreed within 0.13 meV per atom in nine of ten, but about one magnetic run in fifty ended in another state."}, "notes": ["The moments are spins alone, and a site's is that within a sphere whose radius is about 0.4 of its atom's shortest bond.", "The values with spin–orbit coupling rest on a further run, with no atom moved and the spins started along c. All the others leave it out.", "Moments that are too large can reverse the polarisation's sign, as they do in iron.", "r²SCAN puts the magnetic metals Cr, Fe and Co too low in energy beside many of their compounds, so one that has been made can seem unstable, most of all where that element is among its competing phases.", "In our tests r²SCAN made most magnetic metals' net moments too large, a few by over half. A weak moment can be several times too large, and even a large one may not be real."], "caution": "Some of these results are doubtful; see the notes after them.", "structure": {"cell": {"a": 3.802, "c": 7.595}, "sites": [["V", "2a", 0, 0, 0], ["Co", "2c", 0, 0.5, 0.25], ["Pd", "2b", 0, 0, 0.5], ["Pt", "2d", 0, 0.5, 0.75]], "relaxed_in": "r²SCAN", "starting_structure": "a calculated one from the Alexandria database"}, "values": {"magnetic_order": "ferrimagnetic", "kind_of_order_is_decided_in_this_method": true, "net_moment_μB_per_formula_unit": 0.27, "magnetisation_T": 0.058, "site_moments_μB": {"V": -1.5, "Co": 1.89, "Pd": 0.11, "Pt": 0.08}, "spin_polarisation_at_fermi_level_percent": -45, "with_spin_orbit": {"sizes_of_spin_moments_μB": {"V": 1.48, "Co": 1.88}, "net_spin_moment_μB_per_formula_unit": 0.3}, "without_it_on_the_same_k_points": {"sizes_of_spin_moments_μB": {"V": 1.5, "Co": 1.89}, "net_spin_moment_μB_per_formula_unit": 0.28}, "list_of_orders": [{"order": "the ground state's order (spins opposed in all of the Co–V pairs at 2.69 Å, none of the V–V pairs at 3.80 Å and none of the Co–Co pairs at 3.80 Å)", "energy_meV_per_magnetic_atom": 0}, {"order": "spins opposed in 3/4 of the Co–V pairs at 2.69 Å, half of the V–V pairs at 3.80 Å and half of the Co–Co pairs at 3.80 Å (1.0 μB on V)", "energy_meV_per_magnetic_atom": 70}, {"order": "spins opposed in half of the Co–V pairs at 2.69 Å, all of the V–V pairs at 3.80 Å and none of the Co–Co pairs at 3.80 Å", "energy_meV_per_magnetic_atom": 87}]}, "ground_state": {"method": "r²SCAN", "program": "dft", "energy_above_hull_meV_per_atom": 83}, "notes_on_the_results": {"notes": ["By their coarse meshes of k-points, the list's energies can be several meV off.", "The polarisation is averaged over about 0.1 eV, and is negative since it favours the minority spin.", "Spins are opposed in all of the Co–V pairs at 2.69 Å and in none of the Co–Co pairs at 3.80 Å.", "This is the lowest state found from ten collinear starts. The list's distances and energies, per V or Co atom, are from rougher runs with fewer k-points, on the structure relaxed from parallel spins. Some spins of a parallel start turned over by themselves, so there is no relaxed parallel state to compare with. The list leaves out further states, from +108 up."]}}